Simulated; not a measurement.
{"formula": "FePd2", "space_group": "P-3m1", "property": "plasma frequency and Fermi velocity", "method": {"name": "r²SCAN", "program": "The DFT code and BoltzTraP2 26.3.1", "known_error": "In our tests on 28 metals, its plasma frequencies missed the measured ones by 13% in the median and were mostly too high, most of all in the magnets Fe and FeSn, at 1.7 and 2.6 times the measured."}, "notes": ["BoltzTraP2 interpolated the bands from 449 irreducible k-points. The sums over the Fermi surface are at 300 K, without spin–orbit coupling. The plasma frequency is Drude's, unscreened. All electrons are taken to have one mean free path λ, which isn't calculated. Correlations that make electrons heavier are left out.", "These are the figures of the magnetic order that is given, and can change much with that order.", "The remaining notes are on the crystal's structure and ground state.", "r²SCAN puts the magnetic metals Cr, Fe and Co too low in energy beside many of their compounds, so one that has been made can seem unstable, most of all where that element is among its competing phases.", "r²SCAN can give a metal moments that are too large, or that the real one lacks, and can choose the wrong order."], "caution": "The crystal's structure or ground state is in some doubt; see the notes after the results.", "values": {"plasma_frequency_eV": 6.65, "rms_fermi_velocity_1e5_m_per_s": 6.16, "resistivity_times_mean_free_path_1e-16_ohm_m2": 8.15, "lowest_plasma_frequency_eV": 5.34, "highest_plasma_frequency_eV": 7.21, "resistivity_times_mean_free_path_along_best_axis_1e-16_ohm_m2": 6.8, "resistivity_times_mean_free_path_along_worst_axis_1e-16_ohm_m2": 13.5, "spin_polarisation_of_current_percent": 21}, "structure": {"cell": {"a": 2.747, "c": 6.517}, "sites": [["Fe", "1a", 0, 0, 0], ["Pd", "2d", "1/3", "2/3", 0.3187]], "relaxed_in": "r²SCAN", "starting_structure": "a calculated one from the Materials Project"}, "ground_state": {"method": "r²SCAN", "program": "dft", "energy_above_hull_meV_per_atom": 51, "magnetic_order": "ferromagnetic"}, "notes_on_the_results": {"notes": ["The plasma frequency is 7.21 eV in the ab plane and 5.34 along c, with a root mean square of 6.65.", "The resistivity times λ is 6.80 × 10⁻¹⁶ Ω m² in the ab plane and 13.5 along c, with a harmonic mean of 8.15.", "The mean plasma frequency is 5.17 eV for the majority spin and 4.17 eV for the minority spin, which add in squares. In these sums the two spins have 0.12 and 0.51 states per eV and atom, with root-mean-square velocities of 10.9 and 4.31 × 10⁵ m/s. With one relaxation time, the current's spin polarisation is 21%, in favour of the majority spin.", "The remaining notes are on the crystal's structure and ground state.", "The crystal lies 51 meV per atom above another structure of this formula, one from Alexandria in space group I4/mmm."]}, "run_times": {"this_property": ["r²SCAN single point with band energies, 3 runs (3 atoms, 5,760 k-points, spin-polarised): from 14 s (bands at 204 k-points) to 15 s (bands at 320 k-points) on 16 vCPUs (AMD EPYC), summing to 44 s.", "BoltzTraP2, band interpolation and Boltzmann transport, 2 runs (3 atoms, 12 bands): 21 s (449 irreducible k-points) and 23 s (204 irreducible k-points) on 4 vCPUs (Intel Xeon).", "Together these used 15 vCPU-minutes."]}}